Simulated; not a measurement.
{"formula": "PtS2", "space_group": "P-3m1", "property": "relaxed structure and ground state", "method": {"name": "revPBE+D3", "program": "dft", "in_general": "The crystal is relaxed with density functional theory in a plane-wave PAW code, using revPBE+D3, with spin. That is revPBE, a GGA functional, with the D3(BJ) correction for dispersion forces. DFT starts from a learned potential's guess (PET-MAD or PET-OMat) where that lies near the starting structure, and from the starting structure too where the guess goes far. A few collinear magnetic orders are tried wherever a moment survives, and the relaxation keeps the starting symmetry unless such an order lowers it. All this is at 0 K, for perfectly ordered crystals, without zero-point energy, spin–orbit coupling or a Hubbard U."}, "values": {"volume_Å3_per_atom": 16.39, "density_g_per_cm3": 8.76, "formation_energy_eV_per_atom": -0.408, "band_gap_eV": 0.0, "magnetic_order": "none"}, "structure": {"cell": {"a": 3.573, "c": 4.447}, "sites": [["Pt", "1a", 0, 0, 0], ["S", "2d", "1/3", "2/3", 0.2705]], "relaxed_in": "revPBE+D3", "starting_structure": "a measured one from the Crystallography Open Database", "before_relaxation": {"space_group": "P-3m1", "cell": {"a": 3.537, "c": 5.019}, "sites": [["Pt", "1a", 0, 0, 0], ["S", "2d", "1/3", "2/3", 0.25]]}}, "measured": ["Measured at an unlisted temperature: a = 3.537 Å and c = 5.019 Å (Zeitschrift für Physikalische Chemie, Abteilung B: Chemie der Elementarprozesse, Aufbau der Materie 2, 349, 1929; COD 1541044). Cells that old were often given in kX units, and so may be 0.2% too short. The relaxed volume is 9.6% smaller. In the measured cell, the relaxed fractional coordinates put every atom within 0.11 Å of its measured place."], "notes_on_the_results": {"notes": ["Relaxed PtS₂: space group P-3m1, 3 atoms in the primitive cell, 16.39 Å³ per atom, 8.76 g/cm³", "Neighbours: Pt has 6 S at 2.39 Å [PtS₆ octahedron, angles 83 to 97°]. S has 3 Pt at 2.39 Å. The shortest Pt–Pt distance is 3.57 Å.", "The strongest bonds, judged by their lengths, form layers, and the shortest contact between those is S–S at 2.90 Å.", "Formation energy: −0.408 eV per atom, from fcc Pt (space group Fm-3m) and orthorhombic S₈ (space group Fddd).", "Magnetism: no moments. No lower state came from starting with parallel spins.", "Band gap (revPBE+D3): none, as the valence and conduction bands overlap, by at least 0.43 eV. The density of states at the Fermi level, averaged over about 0.1 eV, is 0.05 per eV per atom."]}, "run_times": {"this_calculation": ["revPBE+D3 single point, 4 runs (3 atoms): from 3 s to 11 s (both of those: 800 k-points, spin-polarised, light settings) on 4 vCPUs (Intel Xeon), summing to 26 s.", "revPBE+D3 relaxation, 3 runs (3 atoms): from 10 s (240 k-points, 12 steps) to 40 s (4,500 k-points, 6 steps) on 4 vCPUs (Intel Xeon), summing to 71 s.", "revPBE+D3 single point with band energies, 4 runs (3 atoms, 972 k-points): from 3 s (bands at 25 k-points) to 19 s (bands at 1,700 k-points) on 4 vCPUs (Intel Xeon), summing to 34 s.", "s-dftd3, D3 dispersion energies at several volumes (3 atoms): 1 s on 4 vCPUs (AMD EPYC).", "Together these used 8.8 vCPU-minutes."]}}